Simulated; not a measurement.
{"formula": "TmAu3", "space_group": "Pmmn", "property": "relaxed structure and ground state", "method": {"name": "r²SCANh", "program": "our DFT code", "in_general": "The crystal is relaxed with density functional theory in our DFT code, a plane-wave PAW code, using r²SCANh, a hybrid of r²SCAN with a tenth of exact exchange, with spin. DFT starts from a learned potential's guess (PET-MAD or PET-OMat) where that lies near the starting structure, and from the starting structure too where the guess goes far. A few collinear magnetic orders are tried wherever a moment survives, and the relaxation keeps the starting symmetry unless such an order lowers it. All this is at 0 K, for perfectly ordered crystals, without zero-point energy, spin–orbit coupling, a Hubbard U or long-range dispersion forces. Here r²SCAN relaxes each crystal first and searches its magnetic orders. r²SCANh then relaxes it again on a coarser k-mesh, and its energy is corrected to the usual mesh by the change that r²SCAN shows between the two. That leaves an error of about 2 meV per atom in an insulator, and up to 20 in a metal. Where both functionals give a crystal no moments and a gap of over 0.15 eV, and r²SCAN shows that the coarser mesh displaces its structure, that is corrected in the same way.", "caveats": ["Holding 4f in the core can leave false steps in formation energy against La and Lu, which keep it in the valence. We haven't measured them in r²SCANh. A frozen 4f shell overstates the lanthanides' contraction. In our r²SCAN tests against measured cells, insulators' volumes were typically 2% too large with Pr or Nd and 1 to 2% too small with Dy to Tm, against 0.5% too large with Y, La or Lu.", "Our PAW files hold the 4f electrons of Tm in the core, as those of a trivalent ion, so its 4f moments and levels are left out unless a method treats that shell by name."]}, "notes": ["Tm is calculated as trivalent, with its 4f electrons held in the core, so their moment and levels are left out. Its PAW file is pslibrary's, regenerated by Quantum ESPRESSO 7.5's atomic code with an added f projector that was set by agreement with VASP.", "Holding 4f in the core can leave false steps in formation energy against La and Lu, which keep it in the valence. We haven't measured them in r²SCANh. A frozen 4f shell overstates the lanthanides' contraction. In our r²SCAN tests against measured cells, insulators' volumes were typically 2% too large with Pr or Nd and 1 to 2% too small with Dy to Tm, against 0.5% too large with Y, La or Lu.", "r²SCANh began from r²SCAN's result, and ran on a coarser k-mesh. Its energy is corrected to the usual mesh by the change that r²SCAN shows between the two, which in a metal leaves it uncertain by 5 to 20 meV per atom."], "structure": {"origin_choice": 2, "cell": {"a": 4.947, "b": 6.129, "c": 5.04}, "sites": [["Tm", "2a", 0.25, 0.25, 0.1552], ["Au", "2b", 0.25, 0.75, 0.1632], ["Au", "4e", 0.25, 0.5062, 0.6595]], "relaxed_in": "r²SCANh", "starting_structure": "a calculated one from the Materials Project", "before_relaxation": {"space_group": "Pmmn", "origin_choice": 2, "cell": {"a": 4.958, "b": 6.078, "c": 5.097}, "sites": [["Tm", "2a", 0.25, 0.25, 0.1543], ["Au", "2b", 0.25, 0.75, 0.1644], ["Au", "4e", 0.25, 0.5051, 0.6612]]}}, "values": {"volume_Å3_per_atom": 19.1, "density_g_per_cm3": 16.51, "formation_energy_eV_per_atom": -0.782, "band_gap_eV": 0.0, "magnetic_order_without_4f_moments": "none"}, "notes_on_the_results": {"notes": ["Relaxed TmAu₃: space group Pmmn, 8 atoms in the primitive cell, 19.10 Å³ per atom, 16.51 g/cm³", "Neighbours: Tm has 12 Au at 2.95 to 3.06 Å [anticuboctahedron]. Au1 has 8 Au (2 at 2.91, 2 at 2.95 and 4 at 3.06 Å) and 4 Tm (2 at 2.95 and 2 at 3.06 Å) [anticuboctahedron]. Au2 has 8 Au at 2.91 to 3.14 Å and 4 Tm (1 at 2.95, 1 at 2.99 and 2 at 3.04 Å) [anticuboctahedron].", "Formation energy: −0.782 eV per atom, from hcp Tm (space group P6_3/mmc, with weak ferromagnetic 5d moments in r²SCANh) and fcc Au (space group Fm-3m).", "Magnetism: no moments. Tm's 4f moment is left out, since its 4f electrons are held in the core. No lower state with moments came from a search in r²SCAN.", "r²SCAN had relaxed the crystal to 19.16 Å³ per atom.", "Band gap (r²SCANh): none, so it is a metal."]}, "run_times": {"this_calculation": ["The learned potential PET-OMat, first guess at the structure, which DFT may not use (8 atoms): 9 s on 4 vCPUs (AMD EPYC).", "Our DFT code, r²SCAN single point, 7 runs (8 atoms): from 5 s (200 k-points, light settings) to 23 s (588 k-points) on 4 vCPUs (AMD EPYC), summing to 68 s.", "Our DFT code, r²SCAN relaxation, 2 runs (8 atoms, 5 steps): 9 s (240 k-points) and 11 s (588 k-points) on 16 vCPUs (AMD EPYC).", "Our DFT code, r²SCANh relaxation (8 atoms, 72 k-points, 5 steps): 3.9 min on 16 vCPUs (AMD EPYC).", "Together these used 73 vCPU-minutes."]}}